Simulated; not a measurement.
{"formula": "C3H4CdIN3S", "space_group": "P2_1/c", "property": "spin–orbit splittings at the band edges", "method": {"name": "r²SCAN with spin–orbit coupling", "program": "dft", "known_error": "In our tests on 11 semiconductors with no atom heavier than tellurium, r²SCAN's split-off energies were typically 5% under the measured ones (in Carrier and Wei, arXiv:cond-mat/0403409), while its gaps are usually too narrow, and its spin splittings have had only one test against measurement (Sakano et al., arXiv:1205.3005)."}, "notes": ["The bands, and so the gap, were made self-consistent with spin–orbit coupling, with no atom moved.", "The crystal has an inversion, which with time reversal keeps every level twofold, so no band's spins are split.", "Coordinates of k are in the reciprocal axes of the conventional cell.", "The remaining notes are on the crystal's structure and ground state.", "The gap in r²SCAN+rVV10 is typically 20 to 30% too narrow, by our tests."], "structure": {"cell": {"a": 6.955, "b": 9.993, "c": 12.83, "beta": 117.94}, "sites": [["Cd", "4e", 0.1635, 0.0649, 0.4029], ["C", "4e", 0.2451, 0.7489, 0.6524], ["C", "4e", 0.3758, 0.7044, 0.0323], ["C", "4e", 0.4601, 0.0954, 0.8365], ["N", "4e", 0.1391, 0.6462, 0.0912], ["N", "4e", 0.2202, 0.6166, 0.015], ["N", "4e", 0.3938, 0.7095, 0.6193], ["H", "4e", 0.2207, 0.701, 0.7205], ["H", "4e", 0.3007, 0.1246, 0.8251], ["H", "4e", 0.4497, 0.0652, 0.7526], ["H", "4e", 0.4764, 0.5125, 0.601], ["S", "4e", 0.4759, 0.2883, 0.0432], ["I", "4e", 0.0699, 0.0936, 0.1738]], "relaxed_in": "r²SCAN+rVV10", "starting_structure": "a measured one from the Crystallography Open Database"}, "values": {"r²SCAN_gap_without_the_coupling_eV": 3.93, "r²SCAN_gap_with_the_coupling_eV": 3.87, "valence_top_at": "near k = (0.04, 0, 0.17)", "conduction_bottom_at": "Γ", "valence_spin_splitting_meV": 0, "valence_spin_splitting_coefficient_α_eV_Å": 0, "conduction_spin_splitting_meV": 0, "conduction_spin_splitting_coefficient_α_eV_Å": 0}, "ground_state": {"method": "r²SCAN+rVV10", "program": "dft", "energy_above_hull_meV_per_atom": 226, "magnetic_order": "none"}, "notes_on_the_results": {"notes": ["Without the coupling, neither edge is a threefold level that lies clear of the other bands, so no split-off energy is given."]}, "run_times": {"this_property": ["r²SCAN single point, 2 runs (52 atoms): 7 s (12 k-points) and 26 s (54 k-points) on 16 vCPUs.", "r²SCAN single point with band energies, 2 runs (52 atoms, 12 k-points): 10 s (bands at 5 k-points) and 44 s (bands at 59 k-points) on 16 vCPUs (AMD EPYC).", "r²SCAN+SOC single point with band energies (52 atoms, 12 k-points, with a search for the band edges over many further k-points): 33 s on 16 vCPUs (AMD EPYC).", "Together these used 32 vCPU-minutes."]}}